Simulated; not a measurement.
{"material": "amorphous SiO₂/largely crystalline HfO₂ with an oxide layer of 75% Gd and 25% Be", "family": "dipole layers between amorphous silica and largely crystalline hafnia", "design": {"dopant": "Be", "codopant": "Gd", "share": 75}, "added_cations_1e14_per_cm2": {"Be": 1.81, "Gd": 5.44}, "method": "Learned potentials made this structure. NEP89 quenched the two films, and PET-MAD relaxed them, and then, with every mass set to 25 u, melted the middle of the stack at 5000 K, held it at 3200 K for 4.5 ps, cooled it to 1400 K in 9 ps and then to 100 K, and relaxed it. r²SCAN in VASP at 420 eV (PAW, Γ point, dipole correction) then relaxed it for up to 12 steps, towards 0.12 eV/Å. Atoms tagged 0 stayed where the potentials put them, and those tagged 2 moved as one body. A threshold shift is the vacuum step of a blank, which is the same stack with a layer of HfO₂, less this stack's. The learned potential is poor for open 4f shells, so it melted Y in place of Gd, and only the DFT relaxation tells the two apart. There Gd is trivalent, with its 4f electrons held in the core, so their levels are left out of the gap. Our DFT code has no PAW file of Eu, Gd or Yb with 4f in the core, so VASP calculated these cells. The undoped ones are our DFT code's.", "check_against_measurements": "This method missed its check: for six elements, differences between mean shifts were 0.32 V off, where 0.25 was allowed and predicting no change gives 0.44. That supports a large change's direction, and not its size. The other quantities are unchecked. No measured shift was compared for Be. Measured with Gd alone, in other stacks: about −0.35 V from a cap of unknown dose, though +0.11 V without the gate's silicon overlayer (Caraveo-Frescas et al., Applied Physics Letters, 2012).", "limits": "There is no silicon channel, gate metal or fixed charge, and the layer was put at the interface by hand. The potentials have no explicit long-range electrostatics. PET-MAD's energies favour large dipoles more than r²SCAN's do, so it probably exaggerates differences between layers. The slab's free faces can set its gap. The melt's height is fixed by an assumed volume for each oxide, which the added thickness mostly repeats.", "note": "This is one small glass. Its step scatters from glass to glass by 0.6 to 1.2 V, depending on the layer, so only the mean of many is a prediction. A state's shares are of its weight inside VASP's PAW spheres, and another division would give other shares.", "zero_of_the_shifts": "The blank only adds HfO₂ to HfO₂, which should shift nothing, yet its vacuum step lies 0.26 ± 0.05 V from that of the stack with no layer, for an unknown cause. So the zero of these shifts is unsure by about that much, and those from the blank were mostly more negative than the measured ones.", "threshold_shift_of_all_cells_V": {"mean": -0.339, "standard_error": 0.062, "cells": 125, "mean_from_the_stack_with_no_layer": -0.072}, "r2SCAN": {"vacuum_step_hafnia_less_silica_eV": 0.283, "slab_gap_eV": 4.205, "highest_filled_state_shares": {"Si": 0.0, "O": 0.93, "Hf": 0.02, "Be": 0.0, "Gd": 0.05}, "lowest_empty_state_shares": {"Si": 0.0, "O": 0.2, "Hf": 0.75, "Be": 0.0, "Gd": 0.05}, "threshold_shift_V": -0.679, "largest_force_left_eV_per_angstrom": 0.094, "dopants": {"Be": {"effective_coordination_number": 3.46, "oxygen_bond_angstrom": 1.572, "share_of_its_oxygens_on_Si": 0.57, "share_of_its_oxygens_on_Hf": 0.43}, "Gd": {"effective_coordination_number": 5.31, "oxygen_bond_angstrom": 2.292, "share_of_its_oxygens_on_Si": 0.5, "share_of_its_oxygens_on_Hf": 0.57}}, "Si_O_Si_bridges": 40, "oxygens_on_one_Si": 16, "O_O_bonds": 0}, "structure_from_the_learned_potentials": {"cell_angstrom": [10.5, 10.5, 30.0], "elements": "Si O O Si Si Si Si O O Si Si O Si O O O O O O Si O O Si O O O O Si O Si O Si O O O O O O Si O O O Si O Si O Si Si O Si O Si Si O O Si O O O O O O O Si O Si O O O O O O O O O O Hf O O O O O O Hf Hf O Hf Hf Hf Hf O Hf O O Hf Hf Hf O O O O O O Hf Hf O O O O O O O Hf O O Hf O O O O O Hf O Hf O O O O O O O Hf O Hf O Hf Hf O O O Hf O Hf Hf O Be O O O O Gd Gd O O O Gd Be Gd O Gd O O Gd", "tags": "1110011111001010100011011001101010001010101110000111001010011011011101011112112112111111121112112111212211211121221112212111221212211211211122111111111111111111111", "positions_angstrom": [[3.252, 8.669, 14.238], [4.262, 4.851, 10.673], [2.462, 9.923, 14.966], [3.596, 3.694, 6.77], [5.059, 10.08, 8.59], [5.798, 5.998, 13.048], [0.268, 6.21, 17.501], [9.192, 0.263, 12.224], [10.464, 3.796, 14.016], [0.59, 7.813, 13.316], [6.963, 6.134, 8.357], [6.933, 4.547, 8.648], [9.752, 9.59, 11.261], [4.485, 0.013, 5.38], [4.276, 6.37, 12.628], [4.47, 0.942, 7.894], [2.149, 1.197, 12.622], [0.477, 1.61, 8.037], [4.698, 9.013, 7.442], [1.615, 8.083, 7.229], [2.468, 4.505, 12.948], [10.26, 5.848, 9.492], [4.222, 6.594, 6.723], [0.049, 4.109, 11.512], [7.91, 3.63, 10.931], [10.227, 4.294, 7.379], [6.672, 10.283, 8.757], [4.731, 9.796, 11.602], [4.898, 0.822, 12.187], [5.058, 1.201, 6.377], [7.711, 1.156, 15.461], [3.952, 9.093, 5.978], [10.142, 10.41, 9.902], [4.401, 7.62, 5.442], [2.312, 8.982, 6.02], [0.42, 6.954, 7.157], [2.12, 7.56, 13.822], [8.428, 6.353, 7.655], [4.31, 3.444, 9.891], [5.656, 6.439, 7.465], [0.471, 8.748, 11.971], [4.059, 3.789, 8.318], [3.576, 1.879, 12.425], [3.433, 2.532, 10.922], [7.184, 3.245, 9.551], [4.502, 2.638, 5.926], [7.608, 0.792, 7.858], [0.862, 3.185, 7.854], [8.03, 2.126, 8.729], [7.134, 7.928, 11.003], [10.249, 8.466, 14.524], [0.8, 4.915, 10.331], [9.959, 5.845, 7.896], [2.048, 3.235, 6.754], [8.641, 8.452, 10.939], [10.395, 0.1, 8.291], [6.791, 7.188, 9.608], [1.39, 3.783, 9.281], [3.802, 5.15, 6.122], [4.322, 9.766, 10.02], [3.868, 9.063, 12.735], [8.996, 0.065, 7.429], [8.067, 4.547, 16.07], [3.217, 5.392, 11.831], [0.916, 9.347, 8.03], [7.574, 3.931, 12.496], [5.736, 2.656, 9.924], [10.315, 1.324, 14.668], [6.688, 1.162, 6.542], [1.973, 5.912, 10.884], [2.917, 7.122, 7.638], [6.291, 9.27, 11.549], [3.578, 5.03, 15.319], [1.36, 3.722, 20.031], [7.033, 2.441, 18.601], [6.805, 0.305, 24.62], [8.956, 2.721, 15.236], [5.566, 10.419, 15.004], [8.734, 6.081, 22.98], [7.307, 7.75, 16.847], [8.483, 5.096, 13.107], [9.999, 4.041, 22.239], [7.955, 2.563, 13.291], [5.783, 6.211, 19.773], [1.553, 4.967, 14.785], [6.036, 4.398, 12.719], [2.573, 0.603, 18.898], [5.103, 9.431, 19.394], [0.264, 2.438, 21.321], [5.332, 5.882, 23.49], [9.106, 7.556, 20.791], [5.644, 2.299, 21.805], [6.598, 8.197, 20.32], [3.645, 9.473, 23.448], [4.948, 2.809, 18.214], [10.428, 6.102, 21.629], [7.671, 7.66, 22.274], [0.142, 6.088, 15.879], [8.966, 10.022, 17.136], [2.878, 2.567, 18.296], [6.717, 4.883, 24.464], [0.124, 6.273, 13.237], [0.437, 7.582, 22.744], [5.565, 9.924, 23.43], [2.692, 7.307, 19.446], [9.183, 9.93, 19.806], [7.478, 2.748, 22.53], [6.327, 6.052, 21.723], [4.596, 2.918, 20.254], [5.808, 4.75, 18.135], [2.056, 2.544, 22.365], [1.045, 7.754, 20.39], [2.809, 0.616, 22.193], [6.13, 7.952, 23.6], [3.775, 7.897, 21.135], [8.306, 8.215, 18.805], [4.01, 0.223, 20.583], [6.45, 0.337, 21.813], [4.69, 4.168, 22.467], [3.81, 5.52, 19.92], [3.578, 6.613, 23.992], [2.997, 4.186, 21.227], [9.717, 2.246, 19.612], [8.555, 0.96, 18.557], [8.613, 9.339, 22.891], [9.957, 0.873, 22.335], [3.025, 9.156, 18.66], [8.969, 2.468, 24.569], [1.35, 3.653, 16.268], [1.905, 5.707, 21.958], [4.525, 1.359, 23.016], [7.994, 4.287, 17.986], [1.823, 6.27, 17.928], [8.247, 0.997, 23.451], [6.846, 9.962, 18.419], [10.276, 9.352, 21.541], [8.371, 4.124, 23.665], [9.32, 2.507, 17.237], [1.426, 0.765, 20.514], [4.562, 0.657, 17.975], [2.528, 7.74, 22.748], [1.523, 9.671, 22.496], [0.811, 3.05, 18.052], [7.098, 9.696, 16.147], [6.836, 6.878, 12.164], [10.028, 4.878, 12.844], [4.875, 7.519, 18.494], [4.21, 8.034, 15.336], [7.733, 8.987, 14.436], [4.017, 2.518, 13.878], [5.027, 6.407, 16.356], [3.949, 0.953, 15.671], [9.954, 7.534, 17.929], [6.267, 6.252, 14.565], [7.726, 6.058, 19.049], [0.31, 10.146, 15.839], [4.195, 3.647, 15.012], [8.507, 6.823, 14.884], [10.068, 4.867, 18.205], [0.21, 2.012, 12.605], [1.052, 0.889, 17.613], [4.823, 2.918, 16.228], [7.189, 0.386, 13.375]]}, "structure_after_r2SCAN": {"cell_angstrom": [10.5, 10.5, 30.0], "elements": "Si O O Si Si Si Si O O Si Si O Si O O O O O O Si O O Si O O O O Si O Si O Si O O O O O O Si O O O Si O Si O Si Si O Si O Si Si O O Si O O O O O O O Si O Si O O O O O O O O O O Hf O O O O O O Hf Hf O Hf Hf Hf Hf O Hf O O Hf Hf Hf O O O O O O Hf Hf O O O O O O O Hf O O Hf O O O O O Hf O Hf O O O O O O O Hf O Hf O Hf Hf O O O Hf O Hf Hf O Be O O O O Gd Gd O O O Gd Be Gd O Gd O O Gd", "tags": "1110011111001010100011011001101010001010101110000111001010011011011101011112112112111111121112112111212211211121221112212111221212211211211122111111111111111111111", "positions_angstrom": [[3.397, 8.589, 14.175], [4.358, 4.834, 10.619], [2.638, 9.849, 14.898], [3.596, 3.694, 6.77], [5.059, 10.08, 8.59], [5.893, 5.968, 13.013], [0.596, 6.154, 17.366], [9.266, 0.194, 12.202], [10.576, 3.755, 13.933], [0.719, 7.752, 13.21], [6.963, 6.134, 8.357], [6.933, 4.547, 8.648], [9.827, 9.54, 11.228], [4.485, 0.013, 5.38], [4.374, 6.337, 12.575], [4.47, 0.942, 7.894], [2.259, 1.105, 12.578], [0.477, 1.61, 8.037], [4.698, 9.013, 7.442], [1.615, 8.083, 7.229], [2.573, 4.418, 12.811], [10.296, 5.872, 9.482], [4.222, 6.594, 6.723], [0.091, 4.11, 11.46], [7.959, 3.611, 10.906], [10.227, 4.294, 7.379], [6.672, 10.283, 8.757], [4.818, 9.766, 11.555], [4.986, 0.8, 12.103], [5.058, 1.201, 6.377], [7.916, 1.087, 15.431], [3.952, 9.093, 5.978], [10.184, 10.428, 9.898], [4.401, 7.62, 5.442], [2.312, 8.982, 6.02], [0.42, 6.954, 7.157], [2.249, 7.513, 13.718], [8.428, 6.353, 7.655], [4.349, 3.416, 9.865], [5.656, 6.439, 7.465], [0.575, 8.699, 11.869], [4.059, 3.789, 8.318], [3.657, 1.833, 12.368], [3.462, 2.503, 10.874], [7.202, 3.248, 9.545], [4.502, 2.638, 5.926], [7.608, 0.792, 7.858], [0.862, 3.185, 7.854], [8.03, 2.126, 8.729], [7.212, 7.906, 10.973], [10.367, 8.411, 14.404], [0.847, 4.943, 10.314], [9.959, 5.845, 7.896], [2.048, 3.235, 6.754], [8.724, 8.408, 10.862], [10.395, 0.1, 8.291], [6.802, 7.188, 9.589], [1.39, 3.783, 9.281], [3.802, 5.15, 6.122], [4.333, 9.73, 10.002], [4.012, 9.014, 12.695], [8.996, 0.065, 7.429], [8.33, 4.479, 16.02], [3.311, 5.381, 11.758], [0.916, 9.347, 8.03], [7.666, 3.907, 12.48], [5.766, 2.622, 9.895], [10.474, 1.29, 14.546], [6.688, 1.162, 6.542], [2.062, 5.918, 10.82], [2.917, 7.122, 7.638], [6.376, 9.25, 11.473], [3.721, 4.95, 15.15], [1.739, 3.648, 19.825], [7.347, 2.377, 18.538], [7.152, 0.282, 24.417], [9.143, 2.671, 15.16], [5.704, 10.407, 15.0], [9.082, 6.058, 22.776], [7.594, 7.731, 16.781], [8.577, 5.076, 13.071], [10.346, 4.018, 22.035], [8.061, 2.542, 13.267], [6.131, 6.162, 19.614], [1.709, 4.869, 14.657], [6.12, 4.364, 12.687], [2.91, 0.533, 18.748], [5.425, 9.359, 19.282], [0.614, 2.41, 21.142], [5.68, 5.858, 23.286], [9.464, 7.516, 20.612], [5.982, 2.29, 21.614], [6.95, 8.136, 20.152], [3.993, 9.449, 23.244], [5.294, 2.726, 18.069], [10.765, 6.08, 21.46], [8.019, 7.636, 22.07], [0.42, 6.03, 15.75], [9.192, 9.929, 17.046], [3.204, 2.456, 18.028], [7.065, 4.859, 24.26], [0.26, 6.223, 13.104], [0.785, 7.559, 22.54], [5.912, 9.9, 23.226], [3.037, 7.256, 19.28], [9.536, 9.891, 19.653], [7.826, 2.724, 22.327], [6.689, 6.006, 21.538], [4.852, 2.83, 20.08], [6.152, 4.657, 18.078], [2.404, 2.521, 22.161], [1.412, 7.745, 20.214], [3.157, 0.593, 21.989], [6.478, 7.929, 23.396], [4.145, 7.865, 20.94], [8.65, 8.191, 18.647], [4.325, 0.152, 20.412], [6.798, 0.314, 21.609], [5.038, 4.145, 22.263], [4.154, 5.476, 19.742], [3.926, 6.59, 23.788], [3.336, 4.149, 21.049], [10.035, 2.226, 19.457], [8.856, 0.902, 18.443], [8.961, 9.315, 22.688], [10.305, 0.85, 22.132], [3.348, 9.101, 18.496], [9.317, 2.445, 24.366], [1.58, 3.53, 16.1], [2.253, 5.684, 21.754], [4.873, 1.336, 22.813], [8.33, 4.218, 17.928], [2.173, 6.23, 17.744], [8.595, 0.974, 23.247], [7.15, 9.942, 18.344], [10.624, 9.322, 21.37], [8.719, 4.101, 23.461], [9.605, 2.424, 17.112], [1.776, 0.761, 20.339], [4.904, 0.602, 17.858], [2.876, 7.717, 22.544], [1.871, 9.648, 22.292], [1.124, 2.947, 17.907], [7.27, 9.677, 16.104], [6.927, 6.852, 12.128], [10.112, 4.85, 12.799], [5.181, 7.47, 18.367], [4.367, 7.934, 15.245], [7.832, 8.952, 14.381], [4.134, 2.475, 13.802], [5.12, 6.264, 16.299], [4.041, 0.96, 15.637], [10.286, 7.483, 17.782], [6.395, 6.19, 14.523], [8.078, 6.003, 18.913], [0.496, 10.087, 15.718], [4.41, 3.604, 14.886], [8.649, 6.801, 14.854], [10.413, 4.804, 18.068], [0.309, 1.963, 12.471], [1.353, 0.811, 17.494], [5.122, 2.948, 16.095], [7.254, 0.362, 13.337]]}, "run_times": ["melt and quench of 2 cells with the learned potential PET-MAD, 64 runs (163 atoms): 2,070 to 7,181 s each on 4 vCPUs (AMD EPYC, Intel Xeon).", "r²SCAN relaxation in VASP, 127 runs (163 atoms): 736 to 7,932 s each on 16 vCPUs (AMD EPYC, Intel Xeon).", "HSE06 single point in VASP, 4 runs (163 atoms): 1,262 to 3,246 s each on 16 vCPUs (AMD EPYC)."]}